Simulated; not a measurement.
{"formula": "GaVO4", "space_group": "C2/m", "property": "point defect", "of": {"defect": "interstitial H"}, "method": {"name": "HSE06 supercell at one k-point, with the atoms held where r²SCAN left them after a search in PBEsol, and corrected for its size", "program": "VASP 6.6.1, with our DFT code for the band gap and the permittivities, and pydefect 0.10.1 for the correction"}, "notes": ["Charges from +1 to −1 were calculated, in a supercell of 96 atoms whose images lie 9.8 Å apart. There, at one mean-value k-point, away from Γ, VASP relaxed ten defect structures with PBEsol, and then, with r²SCAN, the best at each charge that the defect held. A relaxation stops, often at its first step in the second functional, once it is predicted to gain under 4 meV more in the first or 8 meV in the second, and that gain is counted. One that runs out of steps may have up to 50 meV left. The size correction (after Kumagai and Oba) uses a static permittivity of 16 to 75 by axis.", "Only its likeliest places were calculated, so a lower one may have been missed. Only the nearest neighbours are listed, so longer bonds may be left out.", "In such a compound of V, HSE06's gap may be too wide as well as too narrow, and the levels' depths err with it.", "The remaining notes are on the crystal's structure and ground state.", "In our tests on thirteen oxides of pentavalent V, the gap in r²SCAN was from 13% narrower than the measured one to 30% wider, and more often wider."], "caution": "Some of these results are doubtful; see the notes after them.", "structure": {"cell": {"a": 12.028, "b": 3.615, "c": 6.548, "beta": 107.58}, "sites": [["Ga", "4i", 0.1991, 0, 0.3076], ["V", "4i", 0.0996, 0, 0.7348], ["O", "4i", 0.0488, 0, 0.3491], ["O", "4i", 0.1366, 0, 0.9978], ["O", "4i", 0.2557, 0, 0.6515], ["O", "4i", 0.3712, 0, 0.3046]], "relaxed_in": "r²SCAN", "starting_structure": "a calculated one from the Alexandria database"}, "values": {"host_band_gap_eV": 3.71, "stable_charges": [1, 0], "transition_levels": [{"charges": "+1/0", "above_valence_band_eV": 2.4, "below_conduction_band_eV": 1.31}]}, "ground_state": {"method": "r²SCAN", "program": "our DFT code", "energy_above_hull_meV_per_atom": 24, "magnetic_order": "none"}, "notes_on_the_results": {"notes": ["VASP then ran HSE06 on two of the defect's structures and on the perfect cell, with the atoms held. Those are the states that were stable in r²SCAN or might become so, and the hybrid hasn't tested any other charge. The valence-band top is the perfect cell's highest level, moved by r²SCAN's step from its k-point to the true top, and the gap of 3.7 eV is HSE06's by our DFT code.", "As the Fermi level rises through the gap, the defect's charge goes from +1 to 0. (+1/0) lies 2.40 eV above the valence-band top and 1.31 eV below the conduction-band bottom. No negative state was found to be stable in the gap.", "Counting from the valence-band top, the study from r²SCAN's energies, in the same gap, has (+1/0) at 2.65 eV.", "At a charge of +1, it has 1 O at 0.99 Å. At a charge of 0, with one unpaired electron and 81% of the atoms' spin on one V, it has 1 O at 0.98 Å.", "At a charge of 0, HSE06 leaves a force of 1.0 eV/Å, net of any in the perfect cell, on an atom, so that state might gain up to some tenths of an eV by relaxing.", "The remaining notes are on the crystal's structure and ground state.", "The crystal lies 24 meV per atom above another structure of this formula, one built by analogy with a form of InVO₄, in space group Cmcm."], "on_the_method": {"known_error": "This sort of defect wasn't checked systematically, but donors' levels deeper than 0.1 eV were 0.3 eV from measured ones on average, and anion vacancies' 0.5 eV."}}, "run_times": {"this_property": ["Our DFT code, r²SCAN single point (12 atoms, 80 k-points): 9 s on 4 vCPUs (Intel Xeon).", "Our DFT code, HSE06 single point with band energies (12 atoms, 80 k-points, bands at 7 k-points): 1.8 min on 16 vCPUs (Intel Xeon).", "Our DFT code, r²SCAN single point with band energies (12 atoms, 196 k-points, bands at 4 k-points): 8 s on 4 vCPUs (Intel Xeon).", "Our DFT code, r²SCAN DFPT Γ-point phonons, permittivity and Born charges with their ground state (12 atoms, 108 k-points, further k-points of its own for the field's response): 27 s on 16 vCPUs (AMD EPYC).", "pydefect, finite-size charge corrections, 11 runs: 2 to 4 s each on 4 vCPUs, summing to 35 s.", "Its runs, timed or not, include those on the perfect crystal, and the semilocal search for the defect's structures."]}}